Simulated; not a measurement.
{"material": "P6₃/mmc V₂AlC(0001) on P4₂/mnm TaO₂(100)", "family": "joints between two conductors", "design": {"substrate": "TaO2", "film": "V2AlC", "fit": 1}, "method": "One abrupt interface between two stoichiometric slabs in vacuum, at 0 K, with the film strained to the substrate. Indices are on the axes of each space group's standard setting. Each crystal was relaxed beforehand in r²SCAN+rVV10 in VASP. The learned potential PET-MAD ranked its faces and endings, and with D3 chose the arrangement, and but for magnetic metals and some other magnets set the film's thinning and inner displacements and each slab's far face, which DFT holds as they are. r²SCAN+rVV10 in our DFT code (PAW, 480 eV, dipole correction) relaxed up to 6 Å on each side of the interface, and the same atoms of each slab alone, for up to three pairs of endings. The values are those of the pair with the highest work of separation less the cost of its two cuts, which is the potential's less what the bare slabs gain in DFT.", "check_against_measurements": {"summary": "The works were compared with published values for 30 pairs. The 6 pairs of solid elements, whose values rest on estimated surface energies, were 0.27 J/m² off (root mean square), but the 24 of a metal on a carbide, nitride or boride, mostly measured as liquid drops and then raised by 28% (the median by which the solid metals' calculated surface energies exceed their liquids' measured surface tensions), were 1.3 J/m² too high on average, and their differences hardly beat predicting none (1.15 against 1.26 J/m²). The work functions of 41 faces, nearly all of elements, were 0.31 eV off, and 0.11 eV too low on average. Works between other compounds, and the distance, are unchecked. About a fifth of the library was added after this comparison: most of its magnets, ordered alloys and semimetals, every crystal of over 24 atoms, and those with Pr, Nd or a noble gas.", "properties": {"work of separation": {"bar": "missed, with an error in a change of 1.18 J/m², against a bar of 0.45 and 1.44 for predicting no change", "least_change_taken_as_resolved": "1.45 J/m²"}, "contact potential": {"bar": "missed, with an error in a change of 0.41 eV, against a bar of 0.30 and 0.82 for predicting no change", "least_change_taken_as_resolved": "0.45 eV"}}}, "warnings": ["Nothing tests how far the two crystals would react in time, or whether this interface could be grown. Other faces, endings or oxygen contents can give very different values."], "substrate": {"formula": "TaO2", "space_group": "P4_2/mnm", "lattice_lengths_A": [4.948, 4.948, 2.853], "face": "(100)", "cells_in_the_ending": 1, "outer_planes_before_relaxing": "O, Ta at 1.1 Å, O at 2.1 Å, O at 2.5 Å", "on_the_relaxed_bare_face": "each element's outermost atom lies at a depth of 0.0 Å for O and 1.2 Å for Ta", "bare_work_function_eV": 4.33}, "film": {"formula": "V2AlC", "space_group": "P6_3/mmc", "lattice_lengths_A": [2.88, 2.88, 13.097], "face": "(0001)", "cells_in_the_ending": 1, "outer_planes_before_relaxing": "V, C at 1.1 Å, V at 2.3 Å", "on_the_relaxed_bare_face": "each element's outermost atom lies at a depth of 0.0 Å for V, 1.1 Å for C and 4.4 Å for Al", "note": "The lattice lengths are the unstrained crystal's, and the bare levels the strained film's.", "bare_work_function_eV": 4.94}, "fit": "2 cells of V₂AlC(0001) on 1 of TaO₂(100), with [11-20] along [001], in 14.1 Å² and 31 atoms; the film is strained by −0.8% and −0.9% in the plane and +0.5% along its normal", "values": {"work_of_separation_J_per_m2": 3.93, "shortest_distance_across_A": 2.06, "contact_potential_eV": 0.61}, "standard_errors": {}, "definitions": {"work_of_separation_J_per_m2": "The energy to part the interface into two relaxed slabs, with the film still strained.", "shortest_distance_across_A": "The shortest distance between an atom of the substrate and one of the film.", "contact_potential_eV": "The film's work function less the substrate's, on the bare faces that join."}, "search": ["the learned potential PET-MAD, with D3's dispersion, relaxed 32 placings of 2 pairs of endings, and has a work of separation of 4.09 J/m² for this one", "TaO₂ ends, before relaxing and in one cell of its face, in O, Ta at 1.1 Å, O at 2.1 Å, O at 2.5 Å", "V₂AlC ends, before relaxing and in one cell of its face, in V, C at 1.1 Å, V at 2.3 Å"], "other_endings": [], "bonding": "shortest distance across 2.06 Å (V–O, the film's atom first); contacts within 1.17 times their covalent radii and 0.7 Å of both atoms' shortest: V–O 21.2 per nm² at 2.06–2.15 Å, V–Ta 14.2 per nm² at 2.71 Å", "structure": {"cell_A": [[2.853, 0.0, 0.0], [0.0, 4.948, 0.0], [0.0, 0.0, 38.4]], "symbols": "O Ta O O Ta O O Ta O O Ta O O Ta O Al V C V Al V C V Al V C V Al V C V", "substrate_atoms": 15, "positions_from_the_learned_potential_A": [[1.43, 0.39, 7.04], [0.0, 4.9, 8.28], [1.43, 3.62, 8.97], [2.85, 1.28, 9.63], [1.43, 2.45, 10.66], [2.85, 3.62, 11.62], [1.42, 1.1, 12.08], [0.0, 0.0, 13.12], [1.43, 3.84, 14.13], [2.85, 1.41, 14.53], [1.43, 2.47, 15.59], [2.85, 3.52, 16.6], [1.42, 1.03, 16.99], [2.85, 0.0, 18.07], [1.43, 3.59, 18.98], [1.43, 3.43, 31.36], [0.0, 2.61, 29.15], [1.43, 1.79, 28.02], [1.43, 3.44, 26.87], [2.85, 2.61, 24.72], [1.43, 3.42, 22.59], [1.43, 1.82, 21.43], [0.0, 2.65, 20.27], [0.0, 0.96, 31.36], [1.43, 0.14, 29.15], [0.0, 4.26, 28.02], [0.0, 0.96, 26.87], [1.43, 0.14, 24.72], [0.0, 0.99, 22.55], [0.0, 4.25, 21.48], [1.43, 0.14, 20.36]], "relaxed_positions_A": [[1.43, 0.39, 7.04], [0.0, 4.9, 8.28], [1.43, 3.62, 8.97], [2.85, 1.28, 9.63], [1.43, 2.45, 10.66], [2.85, 3.62, 11.62], [1.42, 1.1, 12.08], [0.0, 0.0, 13.12], [1.43, 3.88, 14.15], [2.85, 1.43, 14.52], [1.42, 2.46, 15.6], [2.85, 3.5, 16.61], [1.42, 1.03, 16.95], [2.85, 0.02, 18.08], [1.42, 3.59, 18.99], [1.43, 3.46, 31.41], [0.0, 2.64, 29.2], [1.43, 1.82, 28.07], [1.43, 3.47, 26.93], [2.85, 2.64, 24.77], [1.42, 3.45, 22.63], [1.42, 1.85, 21.45], [-0.0, 2.7, 20.33], [0.0, 0.99, 31.41], [1.43, 0.17, 29.2], [-0.0, 4.29, 28.07], [-0.0, 0.99, 26.93], [1.42, 0.17, 24.77], [-0.0, 1.01, 22.58], [-0.0, 4.28, 21.52], [1.42, 0.15, 20.39]], "largest_force_eV_per_A": 0.068}, "run_times": ["structure search with the learned potential PET-MAD and D3 (31 atoms): 97 s on 16 vCPUs (AMD EPYC).", "r²SCAN+rVV10 relaxation of a slab in our DFT code, 3 runs (15 to 31 atoms): 30 to 104 s each on 16 vCPUs (AMD EPYC).", "r²SCAN+rVV10 single point of a slab in our DFT code, 3 runs (15 to 31 atoms): 11 to 63 s each on 16 vCPUs (AMD EPYC)."]}